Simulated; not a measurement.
{"formula": "Cs3CuCd2F9", "space_group": "C2/m", "property": "magnetic ground state among collinear orders", "method": {"name": "r²SCAN+U (U = 3 eV on Cu)", "program": "dft", "known_error": "It can choose the wrong order, or give one to a crystal that really has none, and on three antiferromagnets of divalent Cu in our tests, r²SCAN with a U made the strongest coupling 1.3 to 1.9 times the measured one. Its competing phases and elements may have used any of our builds. Put on one zero, their energies agreed within 0.13 meV per atom in nine of ten, but about one magnetic run in fifty ended in another state."}, "notes": ["The moments are spins alone, and a site's is that within a sphere whose radius is about 0.4 of its atom's shortest bond.", "A label such as F4 counts that element's sites, in the structure's order.", "In our tests on five chlorides and bromides, the gap in r²SCAN with a U was up to 1.5 eV too narrow. We have tested no fluoride, whose gap may be several eV too narrow.", "With a U, an order of the d orbitals can distort a crystal far more than it really does."], "caution": "Some of these results are doubtful; see the notes after them.", "values": {"magnetic_order": "antiferromagnetic", "kind_of_order_is_decided_in_this_method": true, "net_moment_μB_per_formula_unit": 0.0, "site_moments_μB": {"Cu": [0.81, -0.81], "F4": [0.04, -0.04]}, "list_of_orders": [{"order": "the ground state's order (spins opposed in all of the Cu–Cu pairs at 6.11 Å, half at 6.25 Å and none at 7.62 Å)", "energy_meV_per_magnetic_atom": -1.4}, {"order": "spins opposed in all of the Cu–Cu pairs at 6.11 Å, half at 6.25 Å and all at 7.62 Å", "energy_meV_per_magnetic_atom": -1.4}, {"order": "spins opposed in none of the Cu–Cu pairs at 6.11 Å, none at 6.25 Å and all at 7.62 Å", "energy_meV_per_magnetic_atom": -0.1}, {"order": "parallel spins", "energy_meV_per_magnetic_atom": 0}]}, "structure": {"cell": {"a": 10.912, "b": 6.111, "c": 7.616, "beta": 92.37}, "sites": [["Cs", "2a", 0, 0, 0], ["Cs", "4i", 0.3299, 0, 0.6664], ["Cu", "2c", 0, 0, 0.5], ["Cd", "4i", 0.3386, 0, 0.1762], ["F", "2b", 0, 0.5, 0], ["F", "4e", 0.25, 0.25, 0], ["F", "4i", 0.1758, 0, 0.3348], ["F", "8j", 0.072, 0.2281, 0.6526]], "relaxed_in": "r²SCAN+U (U = 3 eV on Cu)", "starting_structure": "a calculated one from the Alexandria database"}, "ground_state": {"method": "r²SCAN+U", "program": "dft", "energy_above_hull_meV_per_atom": 13}, "notes_on_the_results": {"notes": ["By their coarse meshes of k-points, the list's energies can be several meV off.", "The crystal's relaxation began in space group P-3m1 with 15 atoms in the primitive cell, and didn't keep that symmetry.", "Spins are opposed in all of the Cu–Cu pairs at 6.11 Å and in half at 6.25 Å. The spins form alternating (1 −1 0) layers, 5.3 Å apart. With its spins parallel, the net moment is 1.00 μB per formula unit, which counts the spin outside the spheres too.", "This is the lowest state found from seven collinear starts. The list's distances and energies, per Cu, are from rougher runs with fewer k-points, on the structure relaxed from parallel spins. With the full k-points, and relaxed only where that promised a gain, this state lies 1.4 meV per Cu below parallel spins. Relaxing this order promised next to no gain, so its structure is the one to which the parallel start relaxed. The list leaves out further states, from +0.2 up.", "The electrons with a U may settle in several states, and this is the lowest that a search found in this cell. The orbitals with a U have less symmetry than the starting structure, and the atoms were free to follow. A run that starts from free atoms' orbitals, with high parallel spins, ends instead in a metal. That lies 34 meV per atom above the lowest state that a search of the orbitals finds, with both on a starting guess that a learned potential had relaxed and DFT hadn't."]}}